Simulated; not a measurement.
{"series": "Single impacts of O on a rearranged form of amorphous Si₃N₄ with F and NH, along the normal, aimed at point 1 of an evenly scattered sequence", "what_changes": "the impact's energy", "about": "These values are gathered from the members' own records, and the series may have further members that aren't given here. A pair of members is compared in the methods that have both. The methods disagree on it if two put it in opposite orders, each by more than any stated margin, and it's otherwise too close to tell if one is within that margin. Signs are counted likewise. A percentage is null where the mean size is within the margin. Agreement between methods doesn't show that they're right.", "quantities": [{"quantity": "the share of its energy that the projectile takes away, in %", "methods_and_checks": ["Each value is from one trajectory of a neutral atom into a slab at rest, by Born–Oppenheimer dynamics in VASP in the functional that is named. It hasn't been checked against measurements. The periodic cells are small, which can change what leaves and the damage. Such cells were tested against much larger ones with Ar, on a learned potential. Where either cell lost an atom off its top, both lost as many in about 70%. The counts of broken bonds differed by 28% of their mean. Bonds are judged by distance."], "members": [{"member": "5 eV", "note": "In r²SCAN: The O stays, and once relaxed lies 0.2 Å above the host's top, bonded to 1 Si and 1 N (1.59 to 1.66 Å). Nothing leaves within 252 fs. Once relaxed, atoms of the slab that have moved by over 1 Å: 1 Si, 1 N and 2 H (the deepest began 1.4 Å beneath the host's top). The furthest move is 1.53 Å. Bonds between its remaining atoms that are broken: 1 Si–N. New ones: 1 Si–N (2.01 Å). Its own record lists a doubt.", "r²SCAN": 0.0}, {"member": "25 eV", "note": "In r²SCAN: The O is reflected, and keeps 1.16 eV (4.6% of its energy). Nothing else leaves within 316 fs. No bond is left broken or new. Its own record lists a doubt.", "r²SCAN": 4.6, "PBEsol": 8.0, "RPBE": 0.0}]}, {"quantity": "the projectile's greatest depth beneath the host's highest atom, in Å", "methods_and_checks": ["Each value is from one trajectory of a neutral atom into a slab at rest, by Born–Oppenheimer dynamics in VASP in the functional that is named. It hasn't been checked against measurements."], "members": [{"member": "5 eV", "note": "Its own record lists a doubt.", "r²SCAN": 0.18}, {"member": "25 eV", "note": "Its own record lists a doubt.", "r²SCAN": 0.5, "PBEsol": 0.52, "RPBE": 0.77}]}, {"quantity": "the greatest kinetic energy of any of the slab's atoms, in eV", "methods_and_checks": ["Each value is from one trajectory of a neutral atom into a slab at rest, by Born–Oppenheimer dynamics in VASP in the functional that is named. It hasn't been checked against measurements."], "members": [{"member": "5 eV", "note": "Its own record lists a doubt.", "r²SCAN": 1.84}, {"member": "25 eV", "note": "Its own record lists a doubt.", "r²SCAN": 12.21, "PBEsol": 12.95, "RPBE": 11.94}]}, {"quantity": "the potential energy at the step with the greatest force on the projectile, in eV", "methods_and_checks": ["Single points in VASP on structures from one r²SCAN trajectory for each member, counted from the slab at rest and the projectile far away. All the methods share those structures, and what an impact leaves is partly chance, so their agreement doesn't make a jump between members a trend. No such energy has been checked against a measurement."], "members": [{"member": "5 eV", "note": "Its own record lists a doubt.", "r²SCAN": 1.36, "r²SCAN+rVV10": 1.26, "PBEsol": 0.61, "RPBE": 1.78}, {"member": "25 eV", "note": "Its own record lists a doubt.", "r²SCAN": 13.42, "r²SCAN+rVV10": 13.33, "PBEsol": 12.56, "RPBE": 14.01}], "agreement": {"margin": 0.2, "all methods": {"on_each_member's_sign": {"agree": 2, "disagree": 0}, "on_each_pair's_order": {"agree": 1, "disagree": 0}}, "r²SCAN+rVV10 against r²SCAN": {"on_each_member's_sign": {"agree": 2, "disagree": 0}, "on_each_pair's_order": {"agree": 1, "disagree": 0}, "mean_difference": -0.095, "mean_absolute_difference_as_percent_of_the_mean_size": 1.3, "mean_absolute_difference_in_changes_between_members_as_percent_of_their_mean_size": 0.1}, "PBEsol against r²SCAN": {"on_each_member's_sign": {"agree": 2, "disagree": 0}, "on_each_pair's_order": {"agree": 1, "disagree": 0}, "mean_difference": -0.805, "mean_absolute_difference_as_percent_of_the_mean_size": 10.9, "mean_absolute_difference_in_changes_between_members_as_percent_of_their_mean_size": 0.9}, "RPBE against r²SCAN": {"on_each_member's_sign": {"agree": 2, "disagree": 0}, "on_each_pair's_order": {"agree": 1, "disagree": 0}, "mean_difference": 0.505, "mean_absolute_difference_as_percent_of_the_mean_size": 6.8, "mean_absolute_difference_in_changes_between_members_as_percent_of_their_mean_size": 1.4}}}]}